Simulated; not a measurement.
{"formula": "Ga2AlAsSe3", "space_group": "Cm", "property": "infrared spectrum", "method": {"name": "r²SCAN+rVV10, from the harmonic vibrations at Γ and the Born charges, with the response to a field in r²SCAN", "program": "dft", "known_error": "In our tests of r²SCAN on 200 measured infrared and Raman lines of 41 crystals, half of the frequencies were within 1.6% and nine in ten within 7%, soft ones worst, but no intensity was compared with a measurement."}, "notes": ["By symmetry, the optical modes are 12A′ + 6A″, seen in both Raman and infrared spectra.", "Only a few kinds of bond are examined in naming a mode's motion, so it may also stretch others.", "The lines are at their harmonic, transverse frequencies. Stability away from Γ wasn't calculated. Intensities are areas, averaged over directions and for a mole of the formula as it's written. A relative one has the largest as 100. Brackets give the direction of the field that is absorbed. Only the main shares of the kinetic energy are given."], "caution": "Some of these results are doubtful; see the notes after them.", "values": {"infrared_active_lines": 18, "strongest_line_cm-1": 281, "its_intensity_km_per_mol": 325, "total_intensity_km_per_mol": 1707, "highest_polar_longitudinal_frequency_cm-1": 431, "lines": [{"frequency_cm-1": 47, "symmetry": "A″ (∥ b)", "relative_intensity": 3, "raman_active": true, "kinetic_energy": "Se 76%"}, {"frequency_cm-1": 64, "symmetry": "A′ (⊥ b)", "relative_intensity": 1, "raman_active": true, "kinetic_energy": "Se 65%, Ga 20%"}, {"frequency_cm-1": 74, "symmetry": "A″ (∥ b)", "relative_intensity": 0, "raman_active": true, "kinetic_energy": "Ga 41%, Se 34%, As 20%"}, {"frequency_cm-1": 86, "symmetry": "A″ (∥ b)", "relative_intensity": 0, "raman_active": true, "kinetic_energy": "Se 64%, Ga 19%, Al 15%"}, {"frequency_cm-1": 93, "symmetry": "A′ (⊥ b)", "relative_intensity": 0, "raman_active": true, "kinetic_energy": "Se 46%, Ga 45%"}, {"frequency_cm-1": 119, "symmetry": "A′ (⊥ b)", "relative_intensity": 2, "raman_active": true, "kinetic_energy": "Se 60%, Ga 23%"}, {"frequency_cm-1": 171, "symmetry": "A′ (⊥ b)", "relative_intensity": 4, "raman_active": true, "kinetic_energy": "Se 85%"}, {"frequency_cm-1": 191, "symmetry": "A′ (⊥ b)", "relative_intensity": 3, "raman_active": true, "kinetic_energy": "Se 63%, As 27%"}, {"frequency_cm-1": 204, "symmetry": "A′ (⊥ b)", "relative_intensity": 18, "raman_active": true, "kinetic_energy": "Se 57%, Ga 26%, As 16%", "motion": "stretches Ga–Se"}, {"frequency_cm-1": 217, "symmetry": "A″ (∥ b)", "relative_intensity": 46, "raman_active": true, "kinetic_energy": "Se 50%, Ga 49%", "motion": "stretches Ga–Se"}, {"frequency_cm-1": 218, "symmetry": "A′ (⊥ b)", "relative_intensity": 37, "raman_active": true, "kinetic_energy": "Se 37%, Ga 35%, As 26%", "motion": "stretches Ga–Se"}, {"frequency_cm-1": 249, "symmetry": "A′ (⊥ b)", "relative_intensity": 45, "raman_active": true, "kinetic_energy": "Ga 66%, Se 29%", "motion": "stretches Ga–Se"}, {"frequency_cm-1": 253, "symmetry": "A″ (∥ b)", "relative_intensity": 33, "raman_active": true, "kinetic_energy": "As 51%, Ga 46%"}, {"frequency_cm-1": 262, "symmetry": "A′ (⊥ b)", "relative_intensity": 31, "raman_active": true, "kinetic_energy": "Ga 52%, As 36%"}, {"frequency_cm-1": 281, "symmetry": "A″ (∥ b)", "relative_intensity": 100, "raman_active": true, "kinetic_energy": "Al 73%, Se 25%", "motion": "stretches Al–Se"}, {"frequency_cm-1": 290, "symmetry": "A′ (⊥ b)", "relative_intensity": 50, "raman_active": true, "kinetic_energy": "Ga 63%, Se 29%", "motion": "stretches Ga–Se"}, {"frequency_cm-1": 340, "symmetry": "A′ (⊥ b)", "relative_intensity": 93, "raman_active": true, "kinetic_energy": "Al 80%, As 17%"}, {"frequency_cm-1": 421, "symmetry": "A′ (⊥ b)", "relative_intensity": 59, "raman_active": true, "kinetic_energy": "Al 83%, Se 16%", "motion": "stretches Al–Se"}]}, "structure": {"cell": {"a": 13.002, "b": 3.873, "c": 6.789, "beta": 99.18}, "sites": [["Ga", "2a", 0, 0, 0], ["Ga", "2a", 0.4921, 0, 0.5077], ["Al", "2a", 0.2289, 0, 0.7672], ["As", "2a", 0.4212, 0, 0.8173], ["Se", "2a", 0.1817, 0, 0.0811], ["Se", "2a", 0.681, 0, 0.548], ["Se", "2a", 0.9214, 0, 0.3102]], "relaxed_in": "r²SCAN+rVV10", "starting_structure": "a calculated one, made by putting other elements into a structure from the Materials Project or the Crystallography Open Database and relaxing it with the learned potential PET-OMat"}, "ground_state": {"method": "r²SCAN+rVV10", "program": "dft", "energy_above_hull_meV_per_atom": 28, "magnetic_order": "none"}, "notes_on_the_results": {"notes": ["The second strongest line, at 340 cm⁻¹, is 93% as strong as the strongest, so a small error could make them change places.", "The Born charges, as means over directions and each element's atoms, are 2.41 for Ga, 2.41 for Al, −1.87 for As and −1.79 for Se. A line's dipole needn't follow from the mean Born charges, since their principal values run from 1.87 to 2.91 for Al and from −2.75 to −0.71 for Se.", "The remaining notes are on the crystal's structure and ground state.", "At its size, the gap in r²SCAN+rVV10 is typically 20 to 40% too narrow, by our tests, and can be under half the real one."]}, "run_times": {"this_property": ["r²SCAN+rVV10 finite-difference Γ-point phonons with their ground state (7 atoms, 128 k-points): 87 s on 16 vCPUs (AMD EPYC).", "r²SCAN DFPT permittivity and Born charges with their ground state (7 atoms, 128 k-points, 363-point k-mesh for the density and further k-points of its own for the field's response): 92 s on 16 vCPUs (AMD EPYC).", "Together these used 48 vCPU-minutes."]}}